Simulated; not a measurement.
{"formula": "CsLiHgS2", "space_group": "Cmme", "property": "point defect", "of": {"defect": "Hg vacancy"}, "method": {"name": "r²SCAN+rVV10 supercell at one k-point, searched from several starting structures in PBEsol, corrected for its size, and set against HSE06's band edges", "program": "VASP 6.6.1, with our DFT code for the band edges and the permittivity, and pydefect 0.10.1 for the correction"}, "notes": ["Charges from +4 to −2 were calculated, in a supercell of 50 atoms whose images lie 9.9 Å apart. There, at one mean-value k-point, away from Γ, VASP relaxed 28 defect structures with PBEsol, and then, with r²SCAN+rVV10, the best at each charge that the defect held. A relaxation stops, often at its first step in the second functional, once it is predicted to gain under 4 meV more in the first or 8 meV in the second, and that gain is counted. One that runs out of steps may have up to 50 meV left. The size correction (after Kumagai and Oba) uses a static permittivity of 7.2 to 9.1 by axis.", "At a charge of 0 or above, the vacancy's holes can bond the anions around it in many ways. So further starting structures brought those anions together, or moved one towards the empty site. The most promising new structures, if any, were also relaxed in r²SCAN+rVV10, and count where it finds them clearly lower. A still lower one isn't ruled out.", "The remaining notes are on the crystal's structure and ground state.", "The gap in r²SCAN+rVV10 is typically 20 to 30% too narrow, by our tests.", "With spin–orbit coupling a gap in r²SCAN+rVV10 is usually too narrow, so it needn't be nearer the real one than the gap without."], "caution": "Some of these results are doubtful; see the notes after them.", "structure": {"cell": {"a": 6.146, "b": 14.265, "c": 6.137}, "sites": [["Cs", "4g", 0, 0.25, 0.26], ["Li", "4a", 0.25, 0, 0], ["Hg", "4d", 0, 0, 0.5], ["S", "8m", 0, 0.1057, 0.7886]], "relaxed_in": "r²SCAN+rVV10", "starting_structure": "a guess, made by putting other elements into another crystal's structure, and relaxing or resizing it with learned potentials"}, "values": {"host_band_gap_eV": 3.49, "stable_charges": [1, 0, -2], "transition_levels": [{"charges": "+1/0", "above_valence_band_eV": 0.59, "below_conduction_band_eV": 2.9}, {"charges": "0/-2", "above_valence_band_eV": 1.61, "below_conduction_band_eV": 1.88}], "formation_energy_with_fermi_level_at_valence_band_top_eV": {"+1": 0.09, "0": 0.69, "-2": 3.9}, "formation_energy_with_fermi_level_in_mid_gap_eV": 0.41, "growth_for_these_energies": {"favours_the_defect": "most", "chemical_potentials_from_elements_at_0_K_eV": {"Hg": -0.54}, "in_equilibrium_with": ["solid Li₂S from the Materials Project", "solid Cs₂S₃ from the Materials Project"]}, "opposite_growth": {"chemical_potentials_from_elements_at_0_K_eV": {"Hg": 0.0}, "in_equilibrium_with": ["elemental Hg"], "adds_to_formation_energy_eV": 0.54}, "unpaired_electrons": {"+1": 1, "0": 0, "-2": 0}}, "ground_state": {"method": "r²SCAN+rVV10", "program": "our DFT code", "energy_above_hull_meV_per_atom": 0, "magnetic_order": "none"}, "notes_on_the_results": {"notes": ["Aligned by the mean electrostatic potential, HSE06's valence-band top lies 0.43 eV below r²SCAN+rVV10's, and its conduction-band bottom 0.18 eV above r²SCAN+rVV10's, whose gap is 2.88 eV with the supercell's settings. These values leave out spin–orbit coupling, which narrows the ground state's gap by 0.20 eV. Unless it is said below, a deep level stays put while those edges move, so its depth changes by that edge's shift.", "The level (0/−2) takes more than one electron at once (negative U), and there the charge −1 lies 0.31 eV higher with its hole self-trapped (and its self-interaction taken out).", "At a charge of −2, one Hg atom nearby moves 1.5 Å, to lie between two empty sites, and then has 4 S at 2.62 Å and 2 Li at 3.00 Å, while 2 other Hg atoms move 1.0 to 1.1 Å towards the site. At a charge of 0, one S atom nearby moves 1.3 Å towards the site, and then has 1 S at 2.14 Å, while one other S atom moves 1.3 Å towards the site. At a charge of +1, with one unpaired electron and 86% of the atoms' spin on two S, one S atom nearby moves 1.4 Å towards the site, and then has 1 S at 2.00 Å, while one other S atom moves 1.3 Å towards the site.", "The following capture's numbers are only for information, and aren't settled, since one of its two states is never stable. At a charge of −1 the defect can capture an electron from the conduction-band bottom, which frees 2.20 eV. The atoms then move, by 11.6 amu^½ Å in mass-weighted distance, and give 0.82 eV to phonons, so the emission peaks at 1.38 eV. Of that relaxation, 0.38 eV is the correction for the cell's size, mostly for the ions' polarisation beyond it. The motion and its forces are only those within the cell. By the forces that set off that motion, the phonons' mean energy is 24 meV, and so the Huang–Rhys factor is 34. That makes the band 0.33 eV wide at half its height in the cold, and 0.50 eV at 300 K. The two states' parabolas cross 0.58 eV up, which is the classical barrier to capture without light. Any error in HSE06's gap passes into these energies. This capture is at the level (−1/−2), 1.30 eV above the valence-band top and 2.20 eV below the conduction-band bottom. That isn't among the levels above, since the state at a charge of −1 misses being stable by 0.31 eV where it comes nearest. In that state the hole traps itself. It is shared by two S, which close from 4.13 to 3.73 Å and hold 40% and 37% of its orbital.", "With the Fermi level at the valence-band top, the formation energy is 2.61 eV at a charge of −1. By these runs that charge is never stable.", "With the Fermi level less than 1.54 eV below the conduction-band bottom its energy is below zero, so it would form until it had pushed the Fermi level back.", "Only the nearest neighbours are listed, so longer bonds may be left out. HSE06 often makes so wide a gap too narrow, by a few tenths of an eV or, in the widest, by over 2 eV, so levels may lie further from one edge or both than is given, and one just inside the true gap may be missed. The edges' error also passes into the formation energies of charged states, and of those with a shallow or localised carrier.", "The remaining notes are on the crystal's structure and ground state.", "Learned potentials relaxed some other structures of this formula and put them higher, and DFT didn't calculate them, so one may still be lower."], "on_the_method": {"known_error": "This sort of defect wasn't checked systematically, but donors' levels deeper than 0.1 eV were 0.4 eV from measured ones on average, and anion vacancies' 0.6 eV; formation energies were 0.5 eV off for Schottky and Frenkel pairs, nearly all in halides, and a like calculation of neutral oxygen vacancies was 0.8 eV off."}}, "run_times": {"this_property": ["Our DFT code, r²SCAN single point, 2 runs (10 atoms): 8 s (36 k-points) and 15 s (144 k-points) on 4 vCPUs (Intel Xeon).", "Our DFT code, r²SCAN single point with band energies, 4 runs (10 atoms): from 5 s (90 k-points, bands at 4 k-points) to 22 s (36 k-points, bands at 64 k-points) on 4 vCPUs, summing to 54 s.", "Our DFT code, HSE06 single point with band energies (10 atoms, 36 k-points, bands at 4 k-points): 46 s on 16 vCPUs (AMD EPYC).", "Our DFT code, r²SCAN DFPT Γ-point phonons, permittivity and Born charges with their ground state (10 atoms, 36 k-points, further k-points of its own for the field's response): 15 s on 16 vCPUs (AMD EPYC).", "pydefect, finite-size charge corrections, 32 runs: 2 to 7 s each on 4 vCPUs, summing to 88 s.", "Its runs, timed or not, include those on the perfect crystal, and any on an element, but not those behind its hull of competing phases."]}}